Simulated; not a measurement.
{"formula": "NiPt", "space_group": "P-1", "property": "orbital make-up of the electronic states", "method": {"name": "r²SCAN, with Löwdin's projections of the states", "program": "our DFT code", "known_error": "In our tests on 61 crystals, our DFT code and VASP agreed within 0.05 eV on a centre and 1 point on a share nine times in ten, but another choice of orbitals often changes a share by 10 to 60% of itself, and typically moves a centre by 0.1 eV, or by 0.3 for an early metal's d and 0.7 for a metal's p."}, "notes": ["Our DFT code projects the states on free atoms' orbitals, made orthogonal by Löwdin's method, and our own script averages over energy, so counts and shares are approximate.", "A shell's centre is the mean energy of the middle 80% of its filled states, over all its element's atoms, and its marks are the means around their 10% and 90% points. Its count includes its share of the bonds, so a formally empty shell has one too.", "Energies are from the Fermi level, and states are counted down to −12 eV. A shell may have gaps between its marks, so its centre is a mean and needn't be a level. Weight in a distant band can pull a mark far out, and the centre too.", "Densities of states are of both spins, and are converged to about 5%, except beside narrow peaks and in dips. Those at the Fermi level are averaged over about 0.1 eV, so beside a steep edge they take in its tail.", "The rest of the states lies in shells that aren't named, such as most elements' outer s, or in no orbital, as between the atoms. Most metals' empty p shells aren't projected on, so their neighbours' counts and shares take in part of that weight.", "These states are calculated without spin–orbit coupling, which would split Pt 5d.", "The remaining notes are on the crystal's structure and ground state.", "r²SCAN can give a metal moments that are too large, or that the real one lacks, and can choose the wrong order."], "caution": "The crystal's structure or ground state is in some doubt; see the notes after the results.", "values": {"filled_shells": {"Ni 3d": {"electrons_per_atom": 8.7, "centre_eV": -2.18, "lower_mark_eV": -4.4, "upper_mark_eV": -0.7}, "Pt 5d": {"electrons_per_atom": 9.0, "centre_eV": -3.76, "lower_mark_eV": -6.2, "upper_mark_eV": -1.0}}, "states_at_the_fermi_level_per_eV_per_atom": 0.89, "mean_states_per_eV_per_atom_in_ranges_from_the_fermi_level": {"−1.5 to 0 eV": 1.5, "−0.3 to 0 eV": 0.9, "0 to 0.3 eV": 1.0, "0 to 1.5 eV": 0.64}, "shares_at_the_fermi_level_percent": {"Ni 3d": 56, "Pt 5d": 35, "the rest": 9}, "states_at_the_fermi_level_per_eV_per_atom_of_its_element": {"Ni 3d": 1.0, "Pt 5d": 0.62}}, "structure": {"cell": {"a": 4.564, "b": 5.328, "c": 7.037, "alpha": 68.3, "beta": 89.5, "gamma": 89.81}, "sites": [["Ni", "2i", 0.1644, 0.0896, 0.3297], ["Ni", "2i", 0.3331, 0.6626, 0.6675], ["Ni", "2i", 0.4992, 0.2539, 0.0025], ["Pt", "1a", 0, 0, 0], ["Pt", "1c", 0, 0.5, 0], ["Pt", "2i", 0.1753, 0.5822, 0.3307], ["Pt", "2i", 0.3384, 0.145, 0.6597]], "relaxed_in": "r²SCAN", "starting_structure": "a calculated one from the Alexandria database"}, "ground_state": {"method": "r²SCAN", "program": "our DFT code", "energy_above_hull_meV_per_atom": 43, "magnetic_order": "ferromagnetic"}, "notes_on_the_results": {"notes": ["Within 1.5 eV of the Fermi level the density of states, per eV and atom and averaged over about 0.1 eV, is highest (2.12) at the lower end of that range. Within 1.5 eV of the Fermi level it is lowest (0.29) at the upper end of that range.", "The remaining notes are on the crystal's structure and ground state.", "The crystal lies 43 meV per atom above another structure of this formula, one from the Materials Project in space group P4/mmm."]}, "run_times": {"this_property": ["Our DFT code, r²SCAN single point with density of states (12 atoms, 336 k-points, 1,950-point k-mesh for the density of states, spin-polarised): 4.4 min on 16 vCPUs (AMD EPYC)."]}}